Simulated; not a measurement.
{"formula": "NiNpMoO6", "space_group": "P-31c", "property": "Mössbauer parameters", "of": {"nucleus": "237Np"}, "method": {"name": "r²SCAN", "program": "dft", "known_error": "In our tests its isomer shifts missed 6 measured ones by 6 mm/s on average, of a range of 92."}, "notes": ["The parameters are for atoms at rest. They are calculated with harder PAW data than usual. Velocities are for the γ ray of 59.54 keV. They are calculated without the U, on the structure and in the magnetic order that r²SCAN+U gave. The coupling is eQVzz, for the ground level's tabulated quadrupole moment Q of +3886 mb (Stone, IAEA, INDC(NDS)-0833, 2021).", "The isomer shift is against NpAl₂, from the density at the nucleus by a straight line that is fitted to the measured shifts of 6 sites. So few sites, of which only one is in a metal, make the known error itself unsure. The one of Np(VI) was missed by 16 mm/s when it was left out of the fit. We haven't compared this nucleus's calculated couplings with measured ones.", "Spin–orbit coupling is left out, which can move the gradients at and beside Np. In our tests it moved some heavy elements' by next to nothing, and Bi's in Bi₂Se₃ by over half.", "The gradients are those of the magnetic state, whose order, uneven filling of the orbitals or slight distortion can give a site a gradient or an asymmetry that the structure's symmetry forbids.", "The remaining notes are on the crystal's structure and ground state.", "The ground state's moments on neptunium are the spins alone, without the orbital moments that spin–orbit coupling brings. The real moments on neptunium, and their order, may be quite different, or they may vanish.", "The gap in r²SCAN+U may be too narrow, but a U on Mo or W can also open a gap in a crystal that is really a metal.", "r²SCAN+U can choose the wrong magnetic order, or give one to a crystal that really has none."], "caution": "Some of these results are doubtful; see the notes after them.", "structure": {"cell": {"a": 5.143, "c": 9.135}, "sites": [["Ni", "2c", "1/3", "2/3", 0.25], ["Np", "2d", "2/3", "1/3", 0.25], ["Mo", "2b", 0, 0, 0], ["O", "12i", -0.0037, 0.3218, 0.627]], "relaxed_in": "r²SCAN+U (U = 2.4 eV on Ni, 1 eV on Np and 2.7 eV on Mo)", "starting_structure": "a calculated one from the Alexandria database"}, "values": {"sites": {"Np": {"isomer_shift_mm_per_s": -52, "quadrupole_coupling_mm_per_s": null}}}, "ground_state": {"method": "r²SCAN+U", "program": "dft", "energy_above_hull_meV_per_atom": 190, "magnetic_order": "ferrimagnetic"}, "notes_on_the_results": {"notes": ["At Np the calculation gives a quadrupole coupling eQVzz of +34.39 mm/s, from Vzz = +17.6 along c and η = 0, with Vzz in 10²¹ V/m².", "No quadrupole coupling is given as a value, since the f shell may be partly filled, and this calculation can't be relied on for which of its orbitals are filled.", "No hyperfine field is given, since at Np it usually comes mostly from the 5f electrons' orbital moment, which needs spin–orbit coupling.", "By the DFT code in r²SCAN the crystal is a metal, with moments of up to 1.55 μB, so these values are of another state than the DFT code's in r²SCAN+U.", "The remaining notes are on the crystal's structure and ground state.", "The electrons with a U may settle in several states, and this is the lowest that a search found in this cell."]}, "run_times": {"this_property": ["r²SCAN single point (18 atoms, 48 k-points, spin-polarised): 47 s on 4 vCPUs (Intel Xeon).", "r²SCAN single point (18 atoms, 600 k-points, spin-polarised): 73 s on 16 vCPUs (Intel Xeon).", "r²SCAN single point with electric field gradients, 2 runs (18 atoms, spin-polarised, 800 eV cutoff): 48 s (600 k-points) and 86 s (1,183 k-points) on 16 vCPUs (AMD EPYC).", "Together these used 58 vCPU-minutes."]}}